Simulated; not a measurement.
{"formula": "GdV(PO4)2", "space_group": "C2", "property": "magnetic ordering temperature, exchange couplings and magnons", "method": {"name": "r²SCAN+U (U = 1 eV on V) fit to collinear orders' energies, with a classical Monte Carlo", "program": "The DFT code and UppASD 6.0.2", "known_error": "On oxides and fluorides with a U it was mostly too low, and came within a quarter of the measured ordering temperature for 7 of 9 in our first test but only 1 of 11 in a second, where it gave 0.1 to 2 times the measured one, and it was far too high for a ferromagnetic iodide."}, "notes": ["These values belong to the calculated collinear order, which may well not be the real one, and another order would have others.", "The couplings are from the energies of collinear orders, with the relaxed crystal held. 14 runs were made, in cells of up to 24 atoms. The k-meshes have 32 to 60 points.", "The model leaves out anisotropy, which can hold a collinear order against a small gain.", "The Curie–Weiss temperature is much rougher than an ordering temperature, and can have the wrong sign where couplings compete.", "A coupling's neighbours are the number of such pairs that an atom of its first site has, on average.", "With a U the couplings and magnons may still be too strong. Classical spins order too low, which can hide that in the temperature.", "The remaining notes are on the crystal's structure and ground state.", "In our tests on oxides, the gap in r²SCAN with a U missed measured ones by 0.5 eV on average, and was about as often too wide as too narrow.", "r²SCAN+U can choose the wrong magnetic order, or give one to a crystal that really has none."], "caution": "Some of these results are doubtful; see the notes after them.", "values": {"neel_temperature_K": null, "mean_field_temperature_K": null, "curie_weiss_temperature_K": -3.0, "model_keeps_the_order": false, "magnon_bandwidth_meV": null, "mean_spins_with_what_they_induce_μB": {"Gd": 7.0, "V": 2.0}, "chief_couplings": [{"pair": "Gd–V", "distance_Å": 3.53, "neighbours": 2, "spins": "opposed", "J_meV": -0.8}, {"pair": "Gd–V", "distance_Å": 5.64, "neighbours": 2, "spins": "half opposed", "J_meV": -0.03}, {"pair": "Gd–Gd", "distance_Å": 4.69, "neighbours": 4, "spins": "half opposed", "J_meV": 0.05}, {"pair": "V–V", "distance_Å": 4.69, "neighbours": 4, "spins": "half opposed", "J_meV": -0.19}, {"pair": "V–V", "distance_Å": 5.22, "neighbours": 2, "spins": "opposed", "J_meV": -0.18}]}, "structure": {"cell": {"a": 7.796, "b": 5.219, "c": 7.044, "beta": 92.73}, "sites": [["Gd", "2a", 0, 0, 0], ["V", "2b", 0, 0.9511, 0.5], ["P", "4c", 0.134, 0.4455, 0.2704], ["O", "4c", 0.0047, 0.2206, 0.2905], ["O", "4c", 0.0406, 0.7072, 0.2652], ["O", "4c", 0.2118, 0.3939, 0.0776], ["O", "4c", 0.2418, 0.9378, 0.5578]], "relaxed_in": "r²SCAN+U (U = 1 eV on V)", "starting_structure": "a calculated one from the Alexandria database"}, "ground_state": {"method": "r²SCAN+U", "program": "dft", "energy_above_hull_meV_per_atom": 32, "magnetic_order": "antiferromagnetic", "kind_of_order_is_decided_in_this_method": false}, "notes_on_the_results": {"notes": ["They are fitted to E = −Σ J e·e over pairs of unit vectors, so a positive J favours parallel spins. There are 7 couplings, out to 5.9 Å, which take in those of longer bonds. Of the couplings, 2 are too small to tell from none, and taken as none. The fit has no separate term for one bond within that reach, at 5.87 Å, so its coupling is either missing or taken in by others. The fit misses the energies by 0.00 meV per spin, where those energies span 2.0 meV per spin.", "All of one atom's couplings add up to: Gd +1.60, V +1.96 meV. In such a sum each counts as positive where it favours this order. In the model, parallel spins lie 1.9 meV per spin above this order, with the structure held.", "Cooled in UppASD, the model ends in a spiral or canted state, 0.02 meV per spin below this order. That gain is 2.0% of the cooled state's energy. In that state the V–V pairs at 4.69 Å that are parallel in this order have a mean cosine of −0.31, and the V–V pairs at 4.69 Å that are opposed in this order have a mean cosine of −0.36.", "In a classical Monte Carlo (UppASD) the cooled state orders at 2.6 K, against 7.1 K in mean field. Since that state isn't the collinear order that was calculated, neither of its temperatures is given as a value.", "With the same couplings, quantum spins that all had one S would have mean-field and Curie–Weiss temperatures (S + 1)/S times as large as these classical ones. But the model's moments differ in size, and if the real spins do too, no such factor holds.", "The remaining notes are on the crystal's structure and ground state.", "The magnetic order is undecided, since the lowest states are too close to rank with confidence.", "The gap depends on the order: in r²SCAN+U and on the same k-points, another state, with a net moment of 5.0 μB per formula unit, has a gap that is 0.05 eV narrower."]}, "run_times": {"this_property": ["r²SCAN+U single point, 7 runs (24 atoms, spin-polarised): from 14 s to 45 s (both of those: 32 k-points) on 16 vCPUs (Intel Xeon), summing to 3.2 min.", "r²SCAN+U single point, 7 runs (spin-polarised): from 22 s (12 atoms, 60 k-points) to 58 s (24 atoms, 36 k-points) on 4 vCPUs (Intel Xeon), summing to 4.4 min.", "UppASD, classical Heisenberg Monte Carlo temperature scan with the model's ground state (4 spins and 18 couplings per cell, supercells of some thousands of spins): 43 s on 16 vCPUs (AMD EPYC).", "Together these used 80 vCPU-minutes."]}}